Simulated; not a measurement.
{"formula": "Mg3Pd2As2", "space_group": "Pbcm", "property": "orbital make-up of the electronic states", "method": {"name": "r²SCAN, with Löwdin's projections of the states", "program": "our DFT code", "known_error": "In our tests on 61 crystals, our DFT code and VASP agreed within 0.05 eV on a centre and 1 point on a share nine times in ten, but another choice of orbitals often changes a share by 10 to 60% of itself, and typically moves a centre by 0.1 eV, or by 0.3 for an early metal's d and 0.7 for a metal's p."}, "notes": ["Our DFT code projects the states on free atoms' orbitals, made orthogonal by Löwdin's method, and our own script averages over energy, so counts and shares are approximate.", "A shell's centre is the mean energy of the middle 80% of its filled states, over all its element's atoms, and its marks are the means around their 10% and 90% points. Its count includes its share of the bonds, so a formally empty shell has one too.", "Energies are from the Fermi level, and states are counted down to −12 eV, or −17 for As 4s and As 4p. A shell may have gaps between its marks, so its centre is a mean and needn't be a level. Weight in a distant band can pull a mark far out, and the centre too.", "Densities of states are of both spins, and are converged to about 5%, except beside narrow peaks and in dips. Those at the Fermi level are averaged over about 0.1 eV, so beside a steep edge they take in its tail.", "The rest of the states lies in shells that aren't named, such as most elements' outer s, or in no orbital, as between the atoms. Most metals' empty p shells aren't projected on, so their neighbours' counts and shares take in part of that weight."], "structure": {"cell": {"a": 5.32, "b": 7.112, "c": 12.987}, "sites": [["Mg", "4d", 0.1322, 0.2146, 0.25], ["Mg", "8e", 0.3731, 0.5806, 0.1074], ["Pd", "8e", 0.097, 0.5847, 0.592], ["As", "4c", 0.2522, 0.25, 0], ["As", "4d", 0.3687, 0.866, 0.25]], "relaxed_in": "r²SCAN", "starting_structure": "a calculated one from the Alexandria database"}, "values": {"filled_shells": {"Pd 4d": {"electrons_per_atom": 9.5, "centre_eV": -3.5, "lower_mark_eV": -5.1, "upper_mark_eV": -2.0}, "As 4s": {"electrons_per_atom": 1.7, "centre_eV": -11.71, "lower_mark_eV": -12.5, "upper_mark_eV": -6.4}, "As 4p": {"electrons_per_atom": 4.5, "centre_eV": -3.8, "lower_mark_eV": -6.2, "upper_mark_eV": -0.9}}, "states_at_the_fermi_level_per_eV_per_atom": 0.17, "mean_states_per_eV_per_atom_in_ranges_from_the_fermi_level": {"−1.5 to 0 eV": 0.32, "−0.3 to 0 eV": 0.23, "0 to 0.3 eV": 0.14, "0 to 1.5 eV": 0.24}, "shares_at_the_fermi_level_percent": {"As 4p": 39, "Pd 4d": 24, "As 4s": 3, "the rest": 34}, "states_at_the_fermi_level_per_eV_per_atom_of_its_element": {"Pd 4d": 0.14, "As 4s": 0.015, "As 4p": 0.24}}, "ground_state": {"method": "r²SCAN", "program": "our DFT code", "energy_above_hull_meV_per_atom": 69, "magnetic_order": "none"}, "notes_on_the_results": {"notes": ["Within 1.5 eV of the Fermi level the density of states, per eV and atom and averaged over about 0.1 eV, is highest (0.42) at +1.40 eV. Within 1.5 eV of the Fermi level it is lowest (0.13) at +0.30 eV."]}, "run_times": {"this_property": ["Our DFT code, r²SCAN single point with density of states (28 atoms, 105 k-points, 585-point k-mesh for the density of states): 2.6 min on 16 vCPUs (Intel Xeon)."]}}